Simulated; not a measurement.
{"formula": "Rb2PdH4", "space_group": "P4_2/mnm", "property": "band gap", "method": {"name": "HSE06, without phonons or spin–orbit coupling, but for the values that name the coupling", "program": "dft", "known_error": "In our tests on nine compounds of Pd, Pt or Ir without moments, none an oxide, fluoride or chloride, HSE06 missed the measured gap by 0.3 eV on average, either way."}, "values": {"band_gap_eV": 4.33, "gap_type": "direct", "valence_top_at": "Γ", "conduction_bottom_at": "Γ", "least_direct_gap_eV": 4.33, "band_gap_with_spin_orbit_eV": 4.29}, "structure": {"cell": {"a": 5.867, "c": 8.57}, "sites": [["Rb", "4d", 0, 0.5, 0.25], ["Pd", "2a", 0, 0, 0], ["H", "4e", 0, 0, 0.1921], ["H", "4f", 0.1987, 0.1987, 0]], "relaxed_in": "r²SCAN", "starting_structure": "a measured one, of the deuterated compound, from the Crystallography Open Database"}, "ground_state": {"method": "r²SCAN", "program": "dft", "energy_above_hull_meV_per_atom": 0, "band_gap_eV": 3.31, "magnetic_order": "none"}, "notes_on_the_results": {"notes": ["The valence bands are as high at A, to within 0.01 eV.", "The gap with spin–orbit coupling is HSE06's, less the 0.04 eV that the coupling takes from the gap in r²SCAN on this structure."]}, "run_times": {"this_property": ["HSE06 single point with band energies (14 atoms, 32 k-points, bands at 1 k-point): 19 s on 16 vCPUs (AMD EPYC).", "r²SCAN+SOC single point with band energies (14 atoms, 36 k-points, with a search for the band edges over many further k-points): 9 s on 16 vCPUs (AMD EPYC).", "Together these used 7.5 vCPU-minutes.", "Of these, the runs added for a study of the band edges with spin–orbit coupling (methods run: r²SCAN+SOC) used 2.4 vCPU-minutes.", "A calculation may also rest on runs that weren't added for it."]}}